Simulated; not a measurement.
{"formula": "Ca3Ag2Si4", "space_group": "C2/m", "property": "electric field gradients and quadrupole couplings", "method": {"name": "r²SCAN", "program": "dft", "known_error": "In our tests on 74 crystals, 83 quadrupole couplings of various elements lay typically 10% from the measured ones, and within 25% four times in five, though small ones can be far off."}, "notes": ["The gradients are for atoms at rest. Vzz is the tensor's principal value of largest size. A coupling is the size of eQVzz/h, for the isotope's tabulated quadrupole moment Q (Stone, IAEA, INDC(NDS)-0833, 2021). A site's number counts its element's sites in the structure's order."], "caution": "Some of these results are doubtful; see the notes after them.", "values": {"sites": {"Ca1": {"Vzz_1e21_V_per_m2": 0.68, "asymmetry": 0.77, "Vzz_axis": "at 52° to its shortest bond (to Si)", "isotope": "43Ca", "quadrupole_coupling_size_MHz": 0.67, "highest_NQR_line_MHz": 0.135}, "Ca2": {"Vzz_1e21_V_per_m2": 0.49, "asymmetry": 0.53, "Vzz_axis": "at 78° to its shortest bond (to Si)", "isotope": "43Ca", "quadrupole_coupling_size_MHz": 0.48, "highest_NQR_line_MHz": 0.1}, "Ag": {"Vzz_1e21_V_per_m2": 13.8, "asymmetry": 0.58}, "Si1": {"Vzz_1e21_V_per_m2": 1.47, "asymmetry": 0.06}, "Si2": {"Vzz_1e21_V_per_m2": 2.42, "asymmetry": 0.37}}}, "structure": {"cell": {"a": 11.397, "b": 4.095, "c": 8.574, "beta": 100.68}, "sites": [["Ca", "2a", 0, 0, 0], ["Ca", "4i", 0.3361, 0, 0.332], ["Ag", "4i", 0.3879, 0, 0.7227], ["Si", "4i", 0.0516, 0, 0.3977], ["Si", "4i", 0.2789, 0, 0.9444]], "relaxed_in": "r²SCAN", "starting_structure": "a calculated one from the Alexandria database"}, "ground_state": {"method": "r²SCAN", "program": "dft", "energy_above_hull_meV_per_atom": 51, "magnetic_order": "none"}, "notes_on_the_results": {"notes": ["At Ag, Si1 and Si2, a coarser mesh of k-points may change the gradient by up to a quarter, or by 0.04 × 10²¹ V/m² where it is small."]}, "run_times": {"this_property": ["r²SCAN single point with electric field gradients, 2 runs (9 atoms): 13 s (1,152 k-points) and 27 s (2,400 k-points) on 16 vCPUs (AMD EPYC)."]}}